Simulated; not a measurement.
{"formula": "CaAg2NpCl8", "space_group": "P2/m", "property": "Mössbauer parameters", "of": {"nucleus": "237Np"}, "method": {"name": "r²SCAN+rVV10", "program": "dft", "known_error": "In our tests its isomer shifts missed 6 measured ones by 6 mm/s on average, of a range of 92."}, "notes": ["The parameters are for atoms at rest. They are calculated with harder PAW data than usual. Velocities are for the γ ray of 59.54 keV. The coupling is eQVzz, for the ground level's tabulated quadrupole moment Q of +3886 mb (Stone, IAEA, INDC(NDS)-0833, 2021).", "The isomer shift is against NpAl₂, from the density at the nucleus by a straight line that is fitted to the measured shifts of 6 sites. So few sites, of which only one is in a metal, make the known error itself unsure. The one of Np(VI) was missed by 16 mm/s when it was left out of the fit. We haven't compared this nucleus's calculated couplings with measured ones.", "Spin–orbit coupling is left out, which can move the gradients at and beside Np. In our tests it moved some heavy elements' by next to nothing, and Bi's in Bi₂Se₃ by over half.", "The gradients are those of the magnetic state, whose order, uneven filling of the orbitals or slight distortion can give a site a gradient or an asymmetry that the structure's symmetry forbids.", "The remaining notes are on the crystal's structure and ground state.", "A partly filled 5f shell has several states in r²SCAN, and a calculation can end in one that is up to 0.1 eV per atom above the lowest, with another gap and another ranking of the magnetic orders.", "The ground state's moments on neptunium are the spins alone, without the orbital moments that spin–orbit coupling brings. The real moments on neptunium, and their order, may be quite different, or they may vanish.", "r²SCAN puts the filled 5f levels of neptunium too high and the empty ones too low, so the real gap may be much wider than r²SCAN's, as it was by 1.5 to 2 eV in our tests of three dioxides.", "r²SCAN+rVV10 can choose the wrong magnetic order, or give one to a crystal that really has none."], "caution": "The crystal's structure or ground state is in some doubt; see the notes after the results.", "structure": {"cell": {"a": 6.113, "b": 8.129, "c": 6.397, "beta": 92.85}, "sites": [["Ag", "2i", 0, 0.2404, 0], ["Ca", "1g", 0.5, 0, 0.5], ["Np", "1h", 0.5, 0.5, 0.5], ["Cl", "2m", 0.2421, 0, 0.1584], ["Cl", "2n", 0.2409, 0.5, 0.1642], ["Cl", "4o", 0.264, 0.2632, 0.6537]], "relaxed_in": "r²SCAN+rVV10", "starting_structure": "a calculated one from the Alexandria database"}, "values": {"sites": {"Np": {"isomer_shift_mm_per_s": -3, "quadrupole_coupling_mm_per_s": null}}}, "ground_state": {"method": "r²SCAN+rVV10", "program": "dft", "energy_above_hull_meV_per_atom": 32, "magnetic_order": "antiferromagnetic", "kind_of_order_is_decided_in_this_method": false}, "notes_on_the_results": {"notes": ["At Np the calculation gives a quadrupole coupling eQVzz of +17.31 mm/s, from Vzz = +8.85 at 77° to its shortest bond (to Cl) and η = 0.34, with Vzz in 10²¹ V/m².", "No quadrupole coupling is given as a value, since the f shell may be partly filled, and this calculation can't be relied on for which of its orbitals are filled.", "No hyperfine field is given, since at Np it usually comes mostly from the 5f electrons' orbital moment, which needs spin–orbit coupling.", "The remaining notes are on the crystal's structure and ground state.", "The crystal's relaxation began in space group P-1 with 12 atoms in the primitive cell, and ended within 0.03 Å of the higher symmetry of space group P2/m.", "The crystal's strongest bonds, judged by their lengths, formed layers before its relaxation, and now form a three-dimensional network.", "The magnetic order is undecided, since the lowest states are too close to rank with confidence.", "The gap depends on the order: in r²SCAN+rVV10 and on the same k-points, another state, with a net moment of 3.0 μB per formula unit, has a gap that is 0.10 eV narrower."]}, "run_times": {"this_property": ["r²SCAN+rVV10 single point with electric field gradients (24 atoms, 72 k-points, spin-polarised, 800 eV cutoff): 22 min on 32 vCPUs (Intel Xeon)."]}}